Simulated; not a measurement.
{"formula": "MgHg3S4", "space_group": "P-43m", "property": "point defect", "of": {"defect": "Hg on Mg's site"}, "method": {"name": "r²SCAN+rVV10 supercell at one k-point, searched from several starting structures in PBEsol, corrected for its size, and set against HSE06's band edges", "program": "VASP 6.6.1, with our DFT code for the band edges and the permittivity, and pydefect 0.10.1 for the correction"}, "notes": ["Charges from +4 to −2 were calculated, in a supercell of 48 atoms whose images lie 10.1 Å apart. There, at one mean-value k-point, away from Γ, VASP relaxed 23 defect structures with PBEsol, and then, with r²SCAN+rVV10, the best at each charge that the defect held. A relaxation stops, often at its first step in the second functional, once it is predicted to gain under 4 meV more in the first or 8 meV in the second, and that gain is counted. One that runs out of steps may have up to 50 meV left. The size correction (after Kumagai and Oba) uses a static permittivity of 16.6.", "The remaining notes are on the crystal's structure and ground state.", "Without spin–orbit coupling, a narrow gap in r²SCAN+rVV10 of a compound of Sb, Te, Hg or Tl can be too wide as well as too narrow."], "caution": "Some of these results are doubtful; see the notes after them.", "structure": {"cell": {"a": 5.83}, "sites": [["Mg", "1a", 0, 0, 0], ["Hg", "3c", 0, 0.5, 0.5], ["S", "4e", 0.2422, 0.2422, 0.2422]], "relaxed_in": "r²SCAN+rVV10", "starting_structure": "a calculated one from the Alexandria database"}, "values": {"host_band_gap_eV": 1.37, "stable_charges": [2, 0], "further_charges_may_be_stable": true, "transition_levels": [{"charges": "+2/0", "above_valence_band_eV": 0.14, "below_conduction_band_eV": 1.23}], "formation_energy_with_fermi_level_at_valence_band_top_eV": {"+3": -0.27, "+2": -0.32, "0": -0.05}, "formation_energy_with_fermi_level_in_mid_gap_eV": -0.05, "growth_for_these_energies": {"favours_the_defect": "most", "chemical_potentials_from_elements_at_0_K_eV": {"Hg": -0.48, "Mg": -3.4}, "in_equilibrium_with": ["the phases into which the crystal would decompose, in its place", "solid HgS from the Materials Project", "solid MgS from the Materials Project"]}}, "ground_state": {"method": "r²SCAN+rVV10", "program": "our DFT code", "energy_above_hull_meV_per_atom": 54, "magnetic_order": "none"}, "notes_on_the_results": {"notes": ["Aligned by the mean electrostatic potential, HSE06's valence-band top lies 0.35 eV below r²SCAN+rVV10's, and its conduction-band bottom 0.26 eV above r²SCAN+rVV10's, whose gap is 0.76 eV with the supercell's settings. These values leave out spin–orbit coupling, which narrows the ground state's gap by 0.03 eV. Unless it is said below, a deep level stays put while those edges move, so its depth changes by that edge's shift.", "The level (+2/0) takes more than one electron at once, and there the charge +1 lies at most 0.14 eV higher (which is what a free hole adds to the charge of 0), so the size of any negative U isn't known.", "At a charge of 0, it has 4 S at 2.56 Å, where Mg had 4 S at 2.45 Å. At a charge of +2, it has 3 S at 2.39 to 2.91 Å, where Mg had 4 S at 2.45 Å (of which 1 S is now 2.96 Å away), and lies 1.1 Å off the site, and 2 S atoms have moved 0.9 to 1.0 Å off their sites, and two S have formed a bond of 2.09 Å.", "These energies put the crystal 54 meV per atom above its competing phases of other formulas, so it is taken as level with them, which narrows the chemical potentials' range or fixes them.", "That near the valence-band top, and at so high a charge, (+2/0) may not lie in the gap at all, given the error of the correction for the cell's size.", "With the Fermi level at the valence-band top, the formation energy is 0.84 eV at a charge of +4, 2.66 eV at −1 and 5.51 eV at −2. By these runs those charges are never stable, and in a larger cell the defect may not keep them.", "With the Fermi level less than 0.16 eV above the valence-band top its energy is below zero, so it would form until it had pushed the Fermi level back. No growth is in equilibrium with so unstable a crystal. Its own atoms' chemical potentials are on average 0.05 eV higher than those that are used, and one element's may be many times that, which would shift the formation energies, but not the levels. When neutral it costs about nothing, so it mixes freely with the host.", "At a charge of +3, where it isn't stable, the last carriers may be the band's own, which only so small a cell holds near the defect. The level (+2/0) lies inside r²SCAN's own valence band, and would leave the gap if it moved with that edge to HSE06's. An electron that might trap itself beside it wasn't sought. This Hg has no valence electron left to give once the defect's charge is 0, so at +2 the further holes are on the host's atoms. Only the nearest neighbours are listed, so longer bonds may be left out."], "on_the_method": {"known_error": "This sort of defect wasn't checked systematically, but donors' levels deeper than 0.1 eV were 0.4 eV from measured ones on average, and anion vacancies' 0.6 eV; formation energies were 0.5 eV off for Schottky and Frenkel pairs, nearly all in halides, and a like calculation of neutral oxygen vacancies was 0.8 eV off."}}, "run_times": {"this_property": ["Our DFT code, r²SCAN single point, 2 runs (8 atoms): 7 s (54 k-points) and 13 s (256 k-points) on 4 vCPUs (Intel Xeon).", "Our DFT code, r²SCAN single point with band energies, 2 runs (8 atoms, 108 k-points): 5 s (bands at 3 k-points) and 9 s (bands at 51 k-points) on 4 vCPUs.", "Our DFT code, HSE06 single point (8 atoms, 5×5×5 k-mesh): 22 s on 16 vCPUs (AMD EPYC).", "Our DFT code, r²SCAN single point with band energies (8 atoms, 5×5×5 k-mesh, bands at 4 k-points): 6 s on 4 vCPUs (AMD EPYC).", "Our DFT code, r²SCAN DFPT Γ-point phonons, permittivity and Born charges with their ground state (8 atoms, 108 k-points, 9×9×9 k-mesh for the density and further k-points of its own for the field's response): 50 s on 16 vCPUs (AMD EPYC).", "pydefect, finite-size charge corrections, 24 runs: 1 to 3 s each on 4 vCPUs, summing to 59 s.", "Its runs, timed or not, include those on the perfect crystal, and any on an element, but not those behind its hull of competing phases."]}}